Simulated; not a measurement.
{"formula": "Ti3SiC2", "space_group": "P6_3/mmc", "property": "sound speeds, the Debye temperature, and rough estimates of the thermal conductivity", "method": {"name": "Christoffel's equation for sound, starting from the crystal as relaxed in OFR2", "program": "VASP 6.6.1", "run_in": "OFR2", "by_quantity": ["Debye temperature, longitudinal speed of sound, transverse speed of sound: OFR2, from the elastic constants"], "in_general": "The elastic constants, from strained cells in the ground state's own method, give the speeds and the Debye temperature. Cahill's model gives the conductivity of a glass, and Slack's formula a rough one for the crystal, with no scattering calculated and the anharmonicity guessed from Poisson's ratio. In our test on 51 measured crystals, with r²SCAN's elastic constants, Slack's was typically off by a factor of 2.6, either way. The ground state's own program gives the stresses. Our own scripts fit the elastic constants to them, and apply the published formulas."}, "values": {"longitudinal_sound_speed_of_a_polycrystal_in_km/s": 9.19, "shear_sound_speed_of_a_polycrystal_in_km/s": 5.62, "Debye_mean_of_the_sound_speeds_in_km/s": 6.2, "highest_sound_speed_in_any_direction_in_km/s": 9.29, "lowest_sound_speed_in_any_direction_in_km/s": 5.39, "acoustic_impedance_of_a_polycrystal_in_MRayl": 41.8, "Debye_temperature_from_the_elastic_constants_in_K": 808, "least_lattice_thermal_conductivity_at_300_K_by_Cahill's_model_in_W/(m_K)": 1.51, "lattice_thermal_conductivity_at_300_K_by_Slack's_formula_in_W/(m_K)": null}, "structure": {"cell": {"a": 3.062, "c": 17.602}, "sites": [["Ti", "2a", 0, 0, 0], ["Ti", "4f", "1/3", "2/3", 0.1354], ["Si", "2b", 0, 0, 0.25], ["C", "4f", "1/3", "2/3", 0.5725]], "relaxed_in": "OFR2", "starting_structure": "a measured one from the Crystallography Open Database"}, "notes_on_the_results": {"notes": ["Sound, from the elastic constants by VASP's OFR2: in a polycrystal 9.19 km/s lengthwise and 5.62 in shear, from a bulk modulus of 193 GPa, a shear modulus of 144 GPa and a density of 4.55 g/cm³. Its acoustic impedance is 41.8 MRayl.", "The three waves' speeds in km/s are 9.10, 5.79 and 5.60 along a; 8.97, 5.79 and 5.79 along c. Over all directions they range from 5.39 to 9.29.", "Debye temperature: 808 K, from a mean speed of 6.20 km/s, which is over the single crystal's directions and weights the slowest waves most.", "Cahill's model gives 1.51 W/(m K) at 300 K for the conductivity that its lattice would have as a glass, which is roughly the least that it could have.", "In OFR2 it is a metal, whose electrons carry and scatter heat, so Slack's estimate is left out."]}, "run_times": {"this_calculation": ["The learned potential PET-OMat, finite-difference Hessian to precondition DFT's relaxation, 4 runs (12 atoms): 12 to 13 s each on 4 vCPUs (AMD EPYC), summing to 49 s.", "VASP, OFR2 relaxation in a fixed cell for the elastic constants, 2 runs (12 atoms, 1,444 k-points): 9.5 min (3 steps) and 12 min (2 steps) on 16 vCPUs (AMD EPYC).", "VASP, OFR2 relaxation in a fixed cell for the elastic constants, 2 runs (12 atoms, 1,444 k-points, 5 steps): 27 to 36 min each on 32 vCPUs.", "Together these used 39 vCPU-hours."]}}